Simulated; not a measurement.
{"series": "Conductors on both sides of 15 atomic planes of N-terminated TiN(111)", "what_changes": "the conductor, and with it the match of the lattices", "about": "These values are gathered from the members' own records, and the series may have further members that aren't given here. A pair of members is compared in the methods that have both. The methods disagree on it if two put it in opposite orders, each by more than any stated margin, and it's otherwise too close to tell if one is within that margin. Signs are counted likewise. A percentage is null where the mean size is within the margin. Agreement between methods doesn't show that they're right.", "quantities": [{"quantity": "the specific resistance at 300 K, in fΩ m²", "methods_and_checks": ["Landauer transmission at zero bias between perfect leads, by plane-wave DFT, with every method on one structure. The value is 1/G − (1/G₁ + 1/G₂)/2, where G₁ and G₂ are the ballistic conductances of the two leads alone. This method missed its lab check. On sharp joins of 27 pairs of elemental metals, the main method differed from the resistances measured in cold, mostly sputtered multilayers by a factor of 1.8 on average, with 16 too high, and several off by over threefold. A magnet counted by a quarter of the sum of its two spins' resistances. Without the 4 pairs that mix most in those samples the mean factor was 1.6. Where two pairs' measurements differ by over 75%, it ordered them rightly 83% of the time. Through a layer of h-BN it was many orders of magnitude under the one measurement, whose transferred sheet may not have been in clean contact. We found no usable measurement for a conducting liner, a residue or a compound's join."], "members": [{"member": "Cu(111)", "note": "13:9:13 cells of Cu:TiN:Cu, with their closest rows of metal atoms 14° apart and strains of up to 1.0%. Other forms, in r²SCAN: 3.35 (0.03 J/m² higher).", "r²SCAN": 2.87, "PBEsol": 2.48, "LAK": 3.1}, {"member": "Ir(111)", "note": "16:13:16 cells of Ir:TiN:Ir, with their closest rows of metal atoms 14° apart and strains of up to 0.5%. Other forms, in r²SCAN: 2.62 (0.02 J/m² higher).", "r²SCAN": 2.71, "PBEsol": 2.42, "LAK": 2.87}, {"member": "Mo(110)", "note": "10:9:10 cells of Mo:TiN:Mo, with their closest rows of metal atoms 0° apart and strains of up to 0.9%.", "r²SCAN": 2.23, "PBEsol": 2.15, "LAK": 2.32}, {"member": "Rh(111)", "note": "9:7:9 cells of Rh:TiN:Rh, with their closest rows of metal atoms 19° apart and strains of up to 1.2%. Other forms, in r²SCAN: 2.32 (0.01 J/m² higher).", "r²SCAN": 2.49, "PBEsol": 2.22, "LAK": 2.67}, {"member": "Ru(0001)", "note": "9:7:9 cells of Ru:TiN:Ru, with their closest rows of metal atoms 19° apart and strains of up to 1.6%. Other forms, in r²SCAN: 2.08 (0.01 J/m² higher).", "r²SCAN": 2.21, "PBEsol": 2.05, "LAK": 2.32}], "agreement": {"margin": 0.02, "all methods": {"on_each_member's_sign": {"agree": 5, "disagree": 0}, "on_each_pair's_order": {"agree": 9, "disagree": 0, "too_close_to_tell": 1}}, "PBEsol against r²SCAN": {"on_each_member's_sign": {"agree": 5, "disagree": 0}, "on_each_pair's_order": {"agree": 9, "disagree": 0, "too_close_to_tell": 1}, "mean_difference": -0.238, "mean_absolute_difference_as_percent_of_the_mean_size": 9.5, "mean_absolute_difference_in_changes_between_members_as_percent_of_their_mean_size": 41.7}, "LAK against r²SCAN": {"on_each_member's_sign": {"agree": 5, "disagree": 0}, "on_each_pair's_order": {"agree": 9, "disagree": 0, "too_close_to_tell": 1}, "mean_difference": 0.154, "mean_absolute_difference_as_percent_of_the_mean_size": 6.2, "mean_absolute_difference_in_changes_between_members_as_percent_of_their_mean_size": 19.4}}}, {"quantity": "the work of adhesion (the least, where several interfaces were parted), in J/m²", "methods_and_checks": ["Plane-wave DFT, at 0 K, with the other methods as single points. Works of adhesion missed our lab check, on 12 similar pairs, nearly all with Cu. Clean cells at 0 K differed from the measurements, most of which were made hot, by 99% of their size on average (10 too high)."], "members": [{"member": "Cu(111)", "note": "13:9:13 cells of Cu:TiN:Cu, with their closest rows of metal atoms 14° apart and strains of up to 1.0%.", "r²SCAN": 1.85, "PBEsol": 2.17, "RPBE": 0.94}, {"member": "Ir(111)", "note": "16:13:16 cells of Ir:TiN:Ir, with their closest rows of metal atoms 14° apart and strains of up to 0.5%.", "r²SCAN": 1.82, "PBEsol": 2.21, "RPBE": 1.12}, {"member": "Mo(110)", "note": "10:9:10 cells of Mo:TiN:Mo, with their closest rows of metal atoms 0° apart and strains of up to 0.9%.", "r²SCAN": 4.58, "PBEsol": 5.56, "RPBE": 3.85}, {"member": "Rh(111)", "note": "9:7:9 cells of Rh:TiN:Rh, with their closest rows of metal atoms 19° apart and strains of up to 1.2%.", "r²SCAN": 2.03, "PBEsol": 2.48, "RPBE": 1.25}, {"member": "Ru(0001)", "note": "9:7:9 cells of Ru:TiN:Ru, with their closest rows of metal atoms 19° apart and strains of up to 1.6%.", "r²SCAN": 2.58, "PBEsol": 3.19, "RPBE": 1.83}], "agreement": {"margin": 0.05, "all methods": {"on_each_member's_sign": {"agree": 5, "disagree": 0}, "on_each_pair's_order": {"agree": 9, "disagree": 0, "too_close_to_tell": 1}}, "PBEsol against r²SCAN": {"on_each_member's_sign": {"agree": 5, "disagree": 0}, "on_each_pair's_order": {"agree": 9, "disagree": 0, "too_close_to_tell": 1}, "mean_difference": 0.55, "mean_absolute_difference_as_percent_of_the_mean_size": 21.4, "mean_absolute_difference_in_changes_between_members_as_percent_of_their_mean_size": 24.6}, "RPBE against r²SCAN": {"on_each_member's_sign": {"agree": 5, "disagree": 0}, "on_each_pair's_order": {"agree": 9, "disagree": 0, "too_close_to_tell": 1}, "mean_difference": -0.774, "mean_absolute_difference_as_percent_of_the_mean_size": 30.1, "mean_absolute_difference_in_changes_between_members_as_percent_of_their_mean_size": 7.5}}}]}